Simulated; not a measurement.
{"formula": "NaLiZn3O4", "space_group": "Cm", "property": "refractive index and optical absorption", "method": {"name": "r²SCAN by independent particles, moved to HSE06's gap, without excitons, local fields, phonons or spin–orbit coupling", "program": "dft", "known_error": "In our tests on 54 crystals with direct gaps over 1.2 eV, it missed the refractive index measured below the gap by 3% on average, while Abbe numbers were about a quarter too high, and absorption near the edge was often only half the measured."}, "notes": ["The onsets share the error of HSE06's gap. In our tests on 31 oxides and halides of Zn, Cd, Ga, In, Ge, Sn or Sb, HSE06's gap was nearly always narrower than the measured one, by 0.55 eV on average.", "The remaining notes are on the crystal's structure and ground state.", "The gap of an oxide of Zn, Cd, In or tetravalent Sn in r²SCAN is often half the real one."], "values": {"refractive_index_at_long_wavelengths": 1.84, "electronic_permittivity": 3.39, "refractive_index_at_589_nm": 1.9, "refractive_index_at_589_nm_by_polarisation": {"at 4° from c": 1.89, "along b": 1.89, "nearly perpendicular to the bc plane": 1.92}, "birefringence_at_long_wavelengths": 0.035, "birefringence_at_589_nm": 0.036, "abbe_number": 17, "onset_of_direct_absorption_at_1_per_μm_eV": 3.15, "onset_above_band_gap_eV": 0.02, "onset_of_direct_absorption_at_10_per_μm_eV": 3.83, "direct_absorption_at_589_nm_per_μm": 0, "efficiency_of_an_ideal_solar_cell_0.5_μm_thick_by_direct_absorption_percent": 3.1}, "structure": {"cell": {"a": 10.707, "b": 3.242, "c": 7.788, "beta": 130.87}, "sites": [["Na", "2a", 0, 0, 0], ["Li", "2a", 0.4339, 0, 0.6472], ["Zn", "2a", 0.1682, 0, 0.8072], ["Zn", "2a", 0.7015, 0, 0.4865], ["Zn", "2a", 0.8796, 0, 0.2458], ["O", "2a", 0.2722, 0, 0.6814], ["O", "2a", 0.4758, 0, 0.2124], ["O", "2a", 0.6535, 0, 0.9393], ["O", "2a", 0.9025, 0, 0.5111]], "relaxed_in": "r²SCAN", "starting_structure": "a calculated one, made by putting other elements into a structure from the Materials Project or the Crystallography Open Database and relaxing it with the learned potential PET-OMat"}, "ground_state": {"method": "r²SCAN", "program": "dft", "energy_above_hull_meV_per_atom": 10, "magnetic_order": "none"}, "notes_on_the_results": {"notes": ["Every transition is moved up by 1.19 eV, which makes the least direct gap 3.13 eV, as in HSE06. That is also its band gap.", "The transition across r²SCAN's least direct gap, at Γ, is allowed: its Kane energy 2|p|²/m is 2.85 eV, as a mean over polarisations. That is summed over the 2 transitions within about 0.03 eV of the lowest.", "Some polarisation reaches 1 per μm at 3.14 eV, and at 3.33 eV all of them do, a spread of 0.20 eV. The first polarisation lies at 8° from c and the last nearly perpendicular to the bc plane, 90° apart.", "Sunlight (AM1.5G) offers 1.2 mA/cm² above the band gap of 3.13 eV, of which a film 500 nm thick on a mirror, with no reflection at its front, absorbs 1.2. With only the radiative loss of a perfect absorber with that gap, a film's efficiency would be 3.1%."]}, "run_times": {"this_property": ["HSE06 single point with band energies (9 atoms, 108 k-points, bands at 2 k-points): 17 s on 16 vCPUs (Intel Xeon).", "r²SCAN single point with independent-particle optics (9 atoms, 180 k-points, 90-point k-mesh for the optics, 61 bands, k·p interpolation between the k-points): 27 s on 4 vCPUs (AMD EPYC).", "r²SCAN single point with independent-particle optics (9 atoms, 180 k-points, 1 k-point for the optics, 13 empty bands): 15 s on 4 vCPUs (AMD EPYC).", "Together these used 7.3 vCPU-minutes."]}}